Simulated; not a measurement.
{"formula": "FeSO3·3H2O", "space_group": "P2_1/c", "property": "Bader charges", "method": {"name": "r²SCAN+U+rVV10 (U = 2.5 eV on Fe), with Bader's analysis of the density", "program": "our DFT code", "known_error": "In our tests on over 100 crystals, our DFT code's and VASP's mean charges of an element differed by 0.01 e in the median, and by about 0.3 e at most, in perchlorates, where our DFT code's match a calculation with all the electrons."}, "notes": ["Sites are numbered by element in the order of the structure's list, and are given only where an element's atoms differ by 0.05 e or more.", "A Bader charge is not an oxidation state: in a salt it's usually smaller, and in an alloy it also counts how the atoms share the space.", "Our own script averages the atoms' charges, and gives any maximum of the density on a bond between two like atoms of a non-metal or metalloid to those atoms.", "The remaining notes are on the crystal's structure and ground state.", "In our tests on oxides, the gap in r²SCAN with a U missed measured ones by 0.5 eV on average, and was about as often too wide as too narrow.", "r²SCAN+U+rVV10 can choose the wrong magnetic order, or give one to a crystal that really has none."], "values": {"mean_charges_e": {"Fe": 1.55, "H": 0.64, "S": 2.6, "O": -1.33}, "charges_of_unlike_sites_e": {"O1": -1.39, "O2": -1.39, "O3": -1.27, "O4": -1.37, "O5": -1.29, "O6": -1.27}, "mean_basin_volumes_Å3": {"Fe": 9.7, "H": 1.7, "S": 12.6, "O": 15.5}}, "structure": {"cell": {"a": 7.226, "b": 7.898, "c": 9.066, "beta": 104.44}, "sites": [["Fe", "4e", 0.1603, 0.1439, 0.4799], ["H", "4e", 0.1463, 0.0664, 0.1197], ["H", "4e", 0.2423, -0.001, 0.9905], ["H", "4e", 0.3233, 0.5128, 0.2585], ["H", "4e", 0.3874, 0.1773, 0.7573], ["H", "4e", 0.4864, 0.0724, 0.3669], ["H", "4e", 0.4756, 0.7275, 0.0184], ["S", "4e", 0.1539, 0.7083, 0.8104], ["O", "4e", 0.0184, 0.1798, 0.2568], ["O", "4e", 0.1032, 0.6222, 0.9492], ["O", "4e", 0.2118, 0.1003, 0.0429], ["O", "4e", 0.312, 0.6654, 0.3849], ["O", "4e", 0.3528, 0.077, 0.691], ["O", "4e", 0.4254, 0.1707, 0.4008]], "relaxed_in": "r²SCAN+U+rVV10 (U = 2.5 eV on Fe)", "starting_structure": "a calculated one from the Materials Project"}, "ground_state": {"method": "r²SCAN+U+rVV10", "program": "our DFT code", "energy_above_hull_meV_per_atom": 32, "magnetic_order": "antiferromagnetic"}, "run_times": {"this_property": ["Our DFT code, r²SCAN+U+rVV10 single point with Bader charges (56 atoms, 80 k-points, spin-polarised): 2.6 min on 16 vCPUs (AMD EPYC)."]}}